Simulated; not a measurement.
{"formula": "Sr4Nb2O9", "space_group": "P-1", "property": "elastic stiffness", "method": {"name": "r²SCAN, from the stresses under strains of about 1% with the atoms relaxed, at 0 K", "program": "dft", "known_error": "In our tests of r²SCAN on semiconductors and insulators without moments, the bulk modulus was typically 6% from the measured one (167 crystals), and the shear modulus 4%, mostly too high (57)."}, "notes": ["The constants are the independent ones, in Voigt's notation, with x along a and y in the plane of a and b.", "The first three moduli are a polycrystal's, as Hill's means of Reuss's and Voigt's bounds, and they give the sound speeds and the Debye temperature. The hydrostatic bulk modulus is a single crystal's, in the limit of zero pressure. The minimum conductivity is Cahill's estimate of what vibrations alone would carry in the same solid fully disordered, at high temperature, and isn't the crystal's.", "An elastically stable crystal can still have unstable vibrations.", "The remaining notes are on the crystal's structure and ground state.", "The gap in r²SCAN is typically 20 to 30% too narrow, by our tests."], "caution": "The crystal's structure or ground state is in some doubt; see the notes after the results.", "structure": {"cell": {"a": 5.787, "b": 5.803, "c": 14.895, "alpha": 89.99, "beta": 88.73, "gamma": 60.2}, "sites": [["Sr", "2i", -0.0037, 0.0138, 0.236], ["Sr", "2i", 0.3173, 0.3407, 0.0782], ["Sr", "2i", 0.3346, 0.3187, 0.5717], ["Sr", "2i", 0.3422, 0.3409, 0.3345], ["Nb", "1a", 0, 0, 0], ["Nb", "1b", 0, 0, 0.5], ["Nb", "2i", 0.3501, 0.3228, 0.8354], ["O", "2i", 0.1049, 0.4698, 0.7443], ["O", "2i", 0.1167, 0.1923, 0.9124], ["O", "2i", 0.1322, 0.6834, 0.9153], ["O", "2i", 0.2046, 0.9279, 0.6169], ["O", "2i", 0.2343, 0.1197, 0.4436], ["O", "2i", 0.2493, 0.6413, 0.453], ["O", "2i", 0.3585, 0.8337, 0.0513], ["O", "2i", 0.4155, 0.5624, 0.2057], ["O", "2i", 0.4437, 0.0242, 0.2092]], "relaxed_in": "r²SCAN", "starting_structure": "a calculated one from the Alexandria database"}, "values": {"bulk_modulus_GPa": 117, "shear_modulus_GPa": 52.9, "young_modulus_GPa": 138, "poisson_ratio": 0.3, "elastically_stable": true, "elastic_constants_GPa": {"C11": 166, "C12": 93.4, "C13": 79.0, "C22": 178, "C23": 90.5, "C33": 192, "C44": 69.5, "C55": 58.2, "C66": 62.7, "C14": 7.7, "C15": -5.0, "C16": -16.7, "C24": -4.6, "C25": -4.5, "C26": 18.6, "C34": 4.6, "C35": -18.6, "C36": 4.6, "C45": 7.8, "C46": 0.1, "C56": 2.4}, "density_g_per_cm3": 5.21, "hydrostatic_bulk_modulus_GPa": 116, "bulk_modulus_bounds_GPa": [116, 118], "shear_modulus_bounds_GPa": [49.5, 56.3], "universal_anisotropy_index": 0.7, "bulk_over_shear_modulus": 2.21, "young_moduli_along_x_y_z_GPa": [97.9, 101, 132], "linear_compressibilities_along_x_y_z_per_TPa": [3.38, 2.43, 2.83], "longitudinal_sound_speed_km_per_s": 6.0, "transverse_sound_speed_km_per_s": 3.19, "mean_sound_speed_km_per_s": 3.56, "debye_temperature_K": 435, "minimum_lattice_thermal_conductivity_W_per_m_K": 1.2}, "ground_state": {"method": "r²SCAN", "program": "dft", "energy_above_hull_meV_per_atom": 29, "magnetic_order": "none"}, "notes_on_the_results": {"notes": ["The remaining notes are on the crystal's structure and ground state.", "The crystal lies 29 meV per atom above another structure of this formula, one from the Materials Project in space group P6_3/m."]}, "run_times": {"this_property": ["r²SCAN relaxation in a fixed cell for the elastic constants, 13 runs (30 atoms, 50 k-points): from 25 s (8 steps) to 92 s (7 steps) on 16 vCPUs, summing to 13 min."]}}